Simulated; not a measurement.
{"material": "Rh(001) on YF₃(010) (β-YF₃ structure)", "family": "metal films on oxides and halides", "design": {"metal": "Rh(001)", "substrate": "YF3(010)"}, "interface": "Rh(001) on YF₃(010) (β-YF₃ structure)", "metal_structure": "fcc", "model": "A clean film on a clean face, at 0 K. It is strained to a common cell with at least six of its atoms to a layer, and never to a smaller one or a multiple of that, even where the two lattices match, so it usually meets the face at many different sites. The work of adhesion is the work to part them, or twice the metal's surface energy if that is less. The contact angle follows from it by the Young–Dupré equation.", "method": "r²SCAN+rVV10 with PAW at 450 eV, in the DFT code. The learned potential PET-MAD searched for the face's reconstruction and the film's placing, and DFT relaxed the lowest that it found, with the ceramic's lower half held and the film's outer layers rigid. There is no dipole correction. Each material's crystal and surface energy, and an insulator's band edges, were calculated once beforehand, and aren't among this design's timed runs.", "check_against_measurements": {"summary": "The work of adhesion was compared with published wetting, mostly read at second hand (Harding 1970, Ogino 1973, Li 1992, Gladkikh 2015, and others). Nearly all is of liquid drops, whose works were divided by 0.78, the median ratio of the liquids' measured tensions to the calculated surface energies. On 46 pairs, changes were 0.73 J/m² off, against 0.84 for predicting none, but changes of substrate alone were no better than predicting none, and Fe, Co and Ni on silica came out about 1 J/m² too low. So the least change is supported only for a change of metal. A single contact angle, fitted to all pairs, does better, at 0.60. Pairs that reacted in the laboratory were left out, though some are allowed here, such as Ti on MgO. The angle was not scored, and the height and the barrier are unchecked. Three pairs that were found later, on Y₂O₃ and BaTiO₃, were missed by 0.4 to 0.6 J/m², and leave those figures nearly as they are. Only 16 of the listed crystals were compared, so the rest are unchecked, as are films of Sb, Bi and compounds.", "properties": {"work of adhesion": {"bar": "missed, with an error in a change of 0.73 J/m² where at most 0.45 was allowed, and 73% of signs right where 80% were needed", "least_change_taken_as_resolved": "0.8 J/m²"}}, "failed": {"a work of adhesion's change between two substrates": "an error in a change of 0.68 J/m², against a bar of 0.45 and 0.60 for predicting no change"}}, "work_of_adhesion_J_per_m2": 0.57, "work_to_part_J_per_m2": 0.57, "work_to_part_before_sides_relax_J_per_m2": 0.62, "work_to_part_by_PET_MAD_J_per_m2": 0.23, "given_back_as_sides_relax_J_per_m2": {"film": 0.02, "ceramic": 0.03}, "contact_angle_degrees": 145, "metal_surface_energy_J_per_m2": 3.08, "ceramic_surface_energy_mean_of_both_faces_J_per_m2": 0.81, "first_layer_above_highest_ceramic_atom_angstrom": 2.29, "first_layer_to_nearest_ceramic_atom": {"Rh–F": {"least_angstrom": 2.3, "mean_angstrom": 2.77, "film_atoms": 12, "film_atoms_near_the_least": 6, "near_means_within_angstrom": 0.35}, "Rh–Y": {"least_angstrom": 3.62, "mean_angstrom": 3.85, "film_atoms": 12, "film_atoms_near_the_least": 9, "near_means_within_angstrom": 0.35}}, "in_the_top_angstrom_of_a_cell_of_the_bare_face": "2 F", "area_angstrom2": 83.0, "film_principal_strains": [0.0104, -0.0461], "angle_as_laid_between_film_shortest_in_plane_bond_and_face_shortest_repeat_degrees": 36.2, "k_mesh": [3, 3, 1], "electron_barrier_with_HSE06_edges_eV": 4.1, "ceramic_HSE06_gap_on_its_mesh_eV": 10.32, "barrier_range_over_the_middle_atoms_eV": 0.08, "barrier_definition": "The bulk's HSE06 conduction edge, lined up on the electrostatic potential at the slab's middle atoms, less the slab's r²SCAN+rVV10 Fermi level. The range is the span of those atoms' line-ups. That span is between single sites of a thin, relaxed slab, and isn't the mean's error. In 173 test designs the innermost atoms alone moved the mean by at most about 0.25 eV.", "bulk_HSE06_and_r2SCAN_edges_seconds_on_16_CPUs": 31, "crystals": ["YF₃ is indexed in Pnma, with a = 6.364 Å, b = 6.838 Å, c = 4.347 Å, as DFT relaxed it. It started from the Crystallography Open Database's entry 4124705, which PET-MAD relaxed first."], "structure_relaxed_by_PET_MAD": {"cell_angstrom": [[4.347, 6.364, 0.0], [-8.694, 6.364, 0.0], [0.0, 0.0, 31.847]], "elements": ["F", "F", "F", "F", "F", "F", "Y", "Y", "Y", "Y", "Y", "Y", "F", "F", "F", "F", "F", "F", "F", "F", "F", "F", "F", "F", "F", "F", "F", "F", "F", "F", "Y", "Y", "Y", "Y", "Y", "Y", "F", "F", "F", "F", "F", "F", "F", "F", "F", "F", "F", "F", "F", "F", "F", "F", "F", "F", "Y", "Y", "Y", "Y", "Y", "Y", "F", "F", "F", "F", "F", "F", "F", "F", "F", "F", "F", "F", "F", "F", "F", "F", "F", "F", "Y", "Y", "Y", "Y", "Y", "Y", "F", "F", "F", "F", "F", "F", "F", "F", "F", "F", "F", "F", "Rh", "Rh", "Rh", "Rh", "Rh", "Rh", "Rh", "Rh", "Rh", "Rh", "Rh", "Rh", "Rh", "Rh", "Rh", "Rh", "Rh", "Rh", "Rh", "Rh", "Rh", "Rh", "Rh", "Rh", "Rh", "Rh", "Rh", "Rh", "Rh", "Rh", "Rh", "Rh", "Rh", "Rh", "Rh", "Rh", "Rh", "Rh", "Rh", "Rh", "Rh", "Rh", "Rh", "Rh", "Rh", "Rh", "Rh", "Rh"], "positions_angstrom": [[-0.607, 7.376, 5.5], [-4.954, 7.376, 5.5], [-0.607, 1.011, 5.5], [-1.57, 10.558, 5.5], [2.777, 4.194, 5.5], [-1.57, 4.194, 5.5], [-4.697, 5.563, 6.757], [-4.697, 11.927, 6.757], [-0.35, 5.563, 6.757], [-1.827, 8.745, 6.757], [-6.174, 8.745, 6.757], [-1.827, 2.38, 6.757], [-3.895, 9.683, 6.714], [0.452, 3.318, 6.714], [-3.895, 3.318, 6.714], [-2.629, 6.5, 6.714], [-6.976, 6.5, 6.714], [1.718, 6.5, 6.714], [-1.617, 10.6, 8.074], [2.73, 4.236, 8.074], [-1.617, 4.236, 8.074], [-0.559, 7.418, 8.074], [-4.906, 7.418, 8.074], [-0.559, 1.054, 8.074], [-2.703, 8.503, 8.891], [-7.05, 8.503, 8.891], [-2.703, 2.139, 8.891], [-3.82, 11.685, 8.892], [0.527, 5.321, 8.892], [-3.82, 5.321, 8.892], [-4.066, 7.196, 10.19], [0.281, 0.831, 10.19], [0.281, 7.196, 10.19], [-2.457, 10.378, 10.19], [1.89, 4.013, 10.19], [-2.456, 4.013, 10.19], [-0.378, 9.407, 10.198], [-4.725, 9.407, 10.198], [-0.378, 3.042, 10.198], [-6.144, 6.225, 10.198], [2.55, 6.225, 10.198], [-1.797, 6.225, 10.198], [-3.833, 11.672, 11.468], [0.514, 5.308, 11.468], [-3.833, 5.308, 11.468], [-2.687, 8.49, 11.468], [-7.034, 8.49, 11.468], [-2.687, 2.126, 11.468], [-0.503, 7.413, 12.381], [-4.845, 7.41, 12.384], [-0.501, 1.049, 12.38], [-1.669, 10.593, 12.386], [2.681, 4.227, 12.381], [-1.668, 4.23, 12.384], [-4.604, 5.508, 13.626], [-4.606, 11.875, 13.617], [-0.258, 5.511, 13.62], [-1.91, 8.692, 13.624], [-6.253, 8.691, 13.619], [-1.909, 2.33, 13.62], [-3.972, 9.664, 13.656], [0.377, 3.303, 13.649], [-3.969, 3.303, 13.648], [-2.537, 6.48, 13.658], [-6.886, 6.482, 13.651], [1.807, 6.485, 13.652], [-1.627, 10.565, 14.972], [2.711, 4.21, 14.961], [-1.626, 4.209, 14.969], [-0.52, 7.397, 14.96], [-4.871, 7.385, 14.967], [-0.531, 1.03, 14.959], [-2.711, 8.479, 15.807], [-7.061, 8.485, 15.791], [-2.718, 2.139, 15.798], [-3.788, 11.669, 15.786], [0.555, 5.306, 15.793], [-3.782, 5.296, 15.809], [-4.05, 7.174, 17.09], [0.299, 0.808, 17.071], [0.306, 7.184, 17.074], [-2.475, 10.357, 17.094], [1.888, 3.999, 17.078], [-2.44, 4.002, 17.098], [-0.413, 9.403, 17.201], [-4.754, 9.414, 17.149], [-0.39, 3.045, 17.174], [-6.087, 6.205, 17.16], [2.591, 6.222, 17.145], [-1.744, 6.237, 17.166], [-3.804, 11.709, 18.322], [0.55, 5.327, 18.322], [-3.759, 5.321, 18.35], [-2.754, 8.507, 18.359], [-7.033, 8.484, 18.314], [-2.681, 2.117, 18.324], [-4.467, 12.715, 20.63], [-2.256, 11.125, 20.665], [-0.137, 9.536, 20.666], [-6.615, 14.309, 20.608], [-5.926, 10.614, 20.671], [-3.771, 9.03, 20.623], [-1.551, 7.424, 20.643], [-8.094, 12.2, 20.613], [-3.053, 14.871, 20.596], [-0.847, 13.261, 20.661], [1.352, 11.665, 20.604], [-5.219, 16.448, 20.649], [-4.817, 14.567, 22.501], [-2.665, 12.999, 22.535], [-0.482, 11.4, 22.53], [1.69, 9.8, 22.534], [-6.291, 12.474, 22.517], [-4.101, 10.865, 22.531], [-1.93, 9.273, 22.534], [0.244, 7.669, 22.521], [-7.732, 10.337, 22.534], [-5.55, 8.747, 22.514], [-3.389, 7.162, 22.534], [-1.236, 5.568, 22.509], [-4.47, 12.727, 24.453], [-2.296, 11.136, 24.453], [-0.123, 9.545, 24.453], [-6.643, 14.318, 24.453], [-5.918, 10.605, 24.453], [-3.745, 9.014, 24.453], [-1.572, 7.423, 24.453], [-8.092, 12.196, 24.453], [-3.021, 14.848, 24.453], [-0.847, 13.257, 24.453], [1.326, 11.666, 24.453], [-5.194, 16.439, 24.453], [-4.832, 14.583, 26.347], [-2.658, 12.992, 26.347], [-0.485, 11.401, 26.347], [1.688, 9.81, 26.347], [-6.281, 12.462, 26.347], [-4.107, 10.87, 26.347], [-1.934, 9.279, 26.347], [0.24, 7.688, 26.347], [-7.73, 10.34, 26.347], [-5.556, 8.749, 26.347], [-3.383, 7.158, 26.347], [-1.21, 5.567, 26.347]]}, "structure_relaxed_by_DFT": {"cell_angstrom": [[4.347, 6.364, 0.0], [-8.694, 6.364, 0.0], [0.0, 0.0, 31.847]], "elements": ["F", "F", "F", "F", "F", "F", "Y", "Y", "Y", "Y", "Y", "Y", "F", "F", "F", "F", "F", "F", "F", "F", "F", "F", "F", "F", "F", "F", "F", "F", "F", "F", "Y", "Y", "Y", "Y", "Y", "Y", "F", "F", "F", "F", "F", "F", "F", "F", "F", "F", "F", "F", "F", "F", "F", "F", "F", "F", "Y", "Y", "Y", "Y", "Y", "Y", "F", "F", "F", "F", "F", "F", "F", "F", "F", "F", "F", "F", "F", "F", "F", "F", "F", "F", "Y", "Y", "Y", "Y", "Y", "Y", "F", "F", "F", "F", "F", "F", "F", "F", "F", "F", "F", "F", "Rh", "Rh", "Rh", "Rh", "Rh", "Rh", "Rh", "Rh", "Rh", "Rh", "Rh", "Rh", "Rh", "Rh", "Rh", "Rh", "Rh", "Rh", "Rh", "Rh", "Rh", "Rh", "Rh", "Rh", "Rh", "Rh", "Rh", "Rh", "Rh", "Rh", "Rh", "Rh", "Rh", "Rh", "Rh", "Rh", "Rh", "Rh", "Rh", "Rh", "Rh", "Rh", "Rh", "Rh", "Rh", "Rh", "Rh", "Rh"], "positions_angstrom": [[-0.607, 7.376, 5.5], [-4.954, 7.376, 5.5], [-0.607, 1.011, 5.5], [-1.57, 10.558, 5.5], [2.777, 4.194, 5.5], [-1.57, 4.194, 5.5], [-4.697, 5.563, 6.757], [-4.697, 11.927, 6.757], [-0.35, 5.563, 6.757], [-1.827, 8.745, 6.757], [-6.174, 8.745, 6.757], [-1.827, 2.38, 6.757], [-3.895, 9.683, 6.714], [0.452, 3.318, 6.714], [-3.895, 3.318, 6.714], [-2.629, 6.5, 6.714], [-6.976, 6.5, 6.714], [1.718, 6.5, 6.714], [-1.617, 10.6, 8.074], [2.73, 4.236, 8.074], [-1.617, 4.236, 8.074], [-0.559, 7.418, 8.074], [-4.906, 7.418, 8.074], [-0.559, 1.054, 8.074], [-2.703, 8.503, 8.891], [-7.05, 8.503, 8.891], [-2.703, 2.139, 8.891], [-3.82, 11.685, 8.892], [0.527, 5.321, 8.892], [-3.82, 5.321, 8.892], [-4.066, 7.196, 10.19], [0.281, 0.831, 10.19], [0.281, 7.196, 10.19], [-2.457, 10.378, 10.19], [1.89, 4.013, 10.19], [-2.456, 4.013, 10.19], [-0.378, 9.407, 10.198], [-4.725, 9.407, 10.198], [-0.378, 3.042, 10.198], [-6.144, 6.225, 10.198], [2.55, 6.225, 10.198], [-1.797, 6.225, 10.198], [-3.833, 11.672, 11.468], [0.514, 5.308, 11.468], [-3.833, 5.308, 11.468], [-2.687, 8.49, 11.468], [-7.034, 8.49, 11.468], [-2.687, 2.126, 11.468], [-0.51, 7.422, 12.34], [-4.853, 7.42, 12.344], [-0.508, 1.057, 12.339], [-1.666, 10.605, 12.346], [2.683, 4.24, 12.342], [-1.662, 4.243, 12.34], [-4.619, 5.531, 13.621], [-4.62, 11.898, 13.613], [-0.27, 5.535, 13.613], [-1.898, 8.718, 13.618], [-6.239, 8.716, 13.616], [-1.893, 2.356, 13.607], [-3.97, 9.685, 13.612], [0.379, 3.322, 13.606], [-3.966, 3.325, 13.604], [-2.546, 6.504, 13.617], [-6.892, 6.506, 13.611], [1.801, 6.508, 13.61], [-1.63, 10.588, 14.926], [2.707, 4.235, 14.916], [-1.633, 4.234, 14.913], [-0.518, 7.421, 14.906], [-4.868, 7.41, 14.917], [-0.526, 1.055, 14.907], [-2.71, 8.499, 15.754], [-7.059, 8.502, 15.742], [-2.718, 2.152, 15.733], [-3.782, 11.682, 15.728], [0.552, 5.316, 15.74], [-3.788, 5.308, 15.754], [-4.044, 7.184, 17.054], [0.297, 0.818, 17.032], [0.305, 7.198, 17.031], [-2.473, 10.369, 17.074], [1.89, 4.011, 17.061], [-2.439, 4.007, 17.054], [-0.404, 9.413, 17.121], [-4.758, 9.415, 17.071], [-0.386, 3.062, 17.088], [-6.084, 6.214, 17.086], [2.586, 6.229, 17.057], [-1.744, 6.245, 17.067], [-3.825, 11.716, 18.247], [0.531, 5.354, 18.262], [-3.74, 5.331, 18.289], [-2.748, 8.508, 18.295], [-7.042, 8.483, 18.257], [-2.66, 2.111, 18.248], [-4.484, 12.721, 20.585], [-2.265, 11.11, 20.606], [-0.153, 9.533, 20.613], [-6.625, 14.298, 20.55], [-5.929, 10.6, 20.625], [-3.784, 9.022, 20.564], [-1.544, 7.396, 20.599], [-8.092, 12.184, 20.543], [-3.045, 14.854, 20.528], [-0.857, 13.251, 20.619], [1.343, 11.646, 20.539], [-5.221, 16.433, 20.622], [-4.82, 14.563, 22.447], [-2.676, 12.989, 22.472], [-0.492, 11.391, 22.467], [1.684, 9.793, 22.472], [-6.303, 12.462, 22.456], [-4.107, 10.858, 22.466], [-1.933, 9.259, 22.468], [0.244, 7.662, 22.464], [-7.733, 10.326, 22.472], [-5.55, 8.735, 22.453], [-3.39, 7.146, 22.471], [-1.238, 5.557, 22.447], [-4.475, 12.714, 24.398], [-2.301, 11.123, 24.398], [-0.128, 9.532, 24.398], [-6.648, 14.305, 24.398], [-5.924, 10.593, 24.398], [-3.75, 9.002, 24.398], [-1.577, 7.411, 24.398], [-8.097, 12.184, 24.398], [-3.026, 14.836, 24.398], [-0.852, 13.245, 24.398], [1.321, 11.654, 24.398], [-5.199, 16.427, 24.398], [-4.837, 14.57, 26.292], [-2.664, 12.979, 26.292], [-0.49, 11.388, 26.292], [1.683, 9.797, 26.292], [-6.286, 12.449, 26.292], [-4.113, 10.858, 26.292], [-1.939, 9.267, 26.292], [0.234, 7.676, 26.292], [-7.735, 10.328, 26.292], [-5.562, 8.736, 26.292], [-3.388, 7.145, 26.292], [-1.215, 5.554, 26.292]]}, "run_times": ["search of a film's placings with PET-MAD (144 atoms): 79 s on 16 vCPUs (Intel Xeon).", "r²SCAN+rVV10 relaxation of a slab, 5 runs (48 to 144 atoms): 51 to 755 s each on 16 vCPUs (AMD EPYC, Intel Xeon).", "r²SCAN+rVV10 levels of a slab (144 atoms): 131 s on 16 vCPUs (AMD EPYC)."]}